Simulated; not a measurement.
{"subject": "2H-WSe₂ with Hf on 4.17% of the W sites (6.7×10²⁰ cm⁻³)", "series": ["Dopants on 4.17% of the W sites of 2H-WSe₂ (6.7×10²⁰ cm⁻³)", "Hf on W in 2H-WSe₂"], "host": {"name": "2H-WSe₂", "space_group": "P6_3/mmc", "conventional_vectors_ang": {"a": [3.3, 0.0, 0.0], "b": [-1.65, 2.858, 0.0], "c": [0.0, 0.0, 13.151]}, "about": "Its lattice was relaxed beforehand in our DFT code, with r²SCAN+rVV10. It's the bulk layered crystal, and not a monolayer. Where the cell has several layers, only one holds a dopant.", "conduction_edge_at": "0.54 of the way from Γ to K", "valence_edge_at": "Γ"}, "cell": {"about": "One neutral dopant in a periodic cell with the undoped lattice, so the dopants form an ordered array, all of them substitutional, with no pairs, clusters or compensating defects. It doesn't show whether so much can be dissolved, or how much of it would be active in a real sample. In particular, one neutral dopant can't form a negative DX centre by taking another's electron.", "formula": "W23Se48Hf", "nearest_dopants_apart_ang": 11.4, "vectors_ang": [[-9.9, -5.716, 0.0], [-9.9, 5.716, 0.0], [0.0, 0.0, -13.151]]}, "structure": {"method": "r²SCAN+rVV10 in VASP 6.6.1 (our patched build), on a k-mesh of 3×3×3, through Γ, with our own optimiser. PBEsol first relaxed 6 starts with no symmetry in a cell of 72 atoms: the dopant on its site, with its neighbours moved out or in, with a bond broken in either of two ways, and shaken. r²SCAN+rVV10 then relaxed the lowest few there, each with the symmetry that it nearly had, and the best once more with no symmetry and a bond stretched. A form with less symmetry is taken only if it's lower by about 0.03 eV. In r²SCAN+rVV10, a dopant whose valence differs from the replaced atom's began with a moment, and unless one is given lost it, or was lower without it. A hybrid's own relaxation, which wasn't run, might trap a carrier that this leaves free.", "site": "W site, beside 6 Se", "point_group": "-6m2", "keeps_the_site's_symmetry": true, "dopant's_move_ang": 0.0, "bonds_ang": ["Se 2.611", "Se 2.611", "Se 2.611", "Se 2.611", "Se 2.611", "Se 2.611"], "the_replaced_atom's_bonds_ang": ["Se 2.533", "Se 2.533", "Se 2.533", "Se 2.533", "Se 2.533", "Se 2.533"], "atoms_near_the_dopant_ang": ["Hf 0.000 0.000 0.000", "Se -1.729 -0.998 1.683", "Se -1.729 -0.998 -1.683", "Se 0.000 1.996 1.683", "Se 0.000 1.996 -1.683", "Se 1.729 -0.998 1.683", "Se 1.729 -0.998 -1.683", "W -3.353 -0.022 0.000", "W 1.695 -2.893 0.000", "W -1.695 -2.893 0.000", "W 1.658 2.915 0.000", "W -1.658 2.915 0.000", "W 3.353 -0.022 0.000", "Se 0.000 -3.790 1.661", "Se 0.000 -3.790 -1.661", "Se 3.282 1.895 1.661", "Se 3.282 1.895 -1.661", "Se -3.282 1.895 1.661", "Se -3.282 1.895 -1.661"]}, "lattice_strain": {"method": "r²SCAN+rVV10 in VASP 6.6.1 (our patched build): the doped cell's stress, less the undoped cell's and corrected for the plane waves' cutoff and the forces left on its atoms, over the host's stiffness. This is the strain that would free the cell, to first order, averaged over the dopant's orientations. It includes the free carriers' own effect. The bands below are at the undoped lattice, and the gap's further change is the undoped host's under this strain, in r²SCAN+rVV10.", "known_error": "Against measured lattices, for 17 dopants in Si, Ge, diamond, GaAs, GaSb and two oxides, the median error in the strain over the dopants' density was 0.25 Å³, or 9%, with every sign right, which passed our check. In those oxides, Nb's in SrTiO₃ was 1% too large, and Sn's in In₂O₃ 37% too small. It has no layered host. ", "mean_linear_strain_percent": 0.135, "by_axis_percent": {"across c": 0.566, "along c": -0.727}, "linear_strain_over_the_dopants'_density_ang3": 2.02, "gap's_further_change_eV": -0.04}, "bands": {"method": "Each method is a self-consistent run in VASP 6.6.1 (our patched build) on the structure above, with a Gaussian smearing of 0.08 eV and no spin–orbit coupling. Our own script unfolds its orbitals by projecting them on the host's Bloch states. A doped cell's band edge is where most of the weight of the host's edge state has gone, so the dopant's own states may lie in the gap beyond it. Where the dopant splits degenerate states, an edge or valley is the mean of those that fold onto one k-point of the cell. Changes are from the same cell with no dopant, and an edge's own shift is against the mean potential at the cores of the host's atoms beyond the dopant's neighbours. A share on an atom is that of the weight within all the atoms' spheres. Carriers count as free where over half of their orbital (or 35%, if that gives a whole number of them) lies on the host's few states nearest the edge, or nearly all on its nearest dozen, and the edge itself holds some. Two filled orbitals that share one such state evenly count as one. The plane waves reach 330 eV, with the PAW files Hf_pv, Se_GW and W_sv. The undoped host's Fermi surface for that many carriers comes from fine k-meshes of its primitive cell, in the same method, at 0 K, and gives the rigid bands' values. The unfolded band's shift and slope at 4 pairs of k-points then give the values with the dopant, and those with the same carriers in a uniform background in its place. Those points lie away from the array's Bragg planes, on HSE06's surface for the nearest of 0.5, 1, 2 or 3 carriers in the cell. An ordered array also slows an orbital just by mixing in the host's states that it folds nearby, as a random alloy wouldn't. So the slope is divided by that which the same mixture of up to 14 of the nearest would have in the rigid bands. The Fermi level and the edges keep the array's repulsion between those states, except among nearly level ones, whose mean is taken. The optical mass is ne²/ε₀ωp², with ωp unscreened, so a measured plasma edge lies lower by about √ε∞. It has no enhancement by phonons. None of these functionals has the carriers' dynamical screening, which narrows a real doped crystal's gap, and only the hybrid has part of their exchange. Levels are from the doped cell's valence edge, and their ranges are over the k-points that were run. The dopant's own are the states with over a quarter of their weight on it, within the energies that were looked at. For these levels, an edge that isn't well defined is taken as the undoped cell's, aligned by the potential at the cores, or, in a cell with no free carriers or partly filled band, as its lowest empty level, if that is higher.", "known_error": "The masses missed our check against measured plasma energies: for 10 pairs of host and dopant, HSE06's median error was 32%, and the meta-GGAs' 19 to 34%. In HSE06, Mo in In₂O₃ got no mass, and counts as a miss. P in Ge was within 1%, Sn in In₂O₃ about 10% too light, C in GaAs 45% too heavy, and Nb in SrTiO₃ 65% too light. Two labs' masses for Al in ZnO themselves differ by a factor of 1.8. The rise of the absorption edge, or of the Fermi level over the valence edge, missed our check: for 10 donors in oxides and GaN, HSE06's was always above the measured one, by a median of 0.24 eV, or 82%, and the meta-GGAs' by 0.23 to 0.29 eV. It had the right order in 39 of the 41 pairs of one lab's samples that differ by over 0.05 eV. The gap's narrowing by carriers missed our check: for Si in β-Ga₂O₃ and Zn in GaAs, HSE06 gave only about 12% of that inferred from measurements, and the meta-GGAs about 5%. Which of a dopant's carriers are bound, and its own levels, weren't checked against measurements, and one dopant in a cell can't be a mixture of charge states. Mo on 6.25% of In₂O₃'s In sites has no free electrons here in HSE06, though measured Mo-doped films have 2 to 5×10²⁰ cm⁻³. In our tests on F in ZnO and Al in Si, a cutoff of 620 eV with finer grids moved the meta-GGAs' change of gap, Fermi level and mass by at most 1%. For Al in 54 atoms of Si, a finer k-mesh moved HSE06's by 3%, 1% and under 1%. The array's shape matters. For 147 dopants in two shapes of cell, scaled to one concentration, r²SCAN's change of gap differed by a median of 0.012 eV (28% of it), and for one in ten by over 0.04 eV, or more than its own size. Between two shapes of cell, for 120 donors and acceptors in r²SCAN, the dopant's effect on the Fermi level differed by a median of 0.006 eV (2% of its depth), and for one in ten by over 0.04 eV (9%). Its effect on the mass differed by under 4% of the mass for nine in ten. ", "HSE06, a screened hybrid": {"k_mesh": "2×2×2, shifted off Γ", "spin": "It was run without spin.", "outcome": "The dopant mixes so strongly with the host's valence band that its holes are neither clearly free nor clearly bound, so they are given no number, Fermi level or mass.", "undoped_gap_eV": 1.497, "conduction_edge": {"shift_eV": 0.053, "weight_kept_percent": 96, "on_the_dopant_percent": 0.4, "split_between": [{"shift_eV": -0.017, "weight_percent": 37}, {"shift_eV": 0.054, "weight_percent": 30}, {"shift_eV": 0.122, "weight_percent": 23}]}, "valence_edge": {"note": "It isn't well defined, since the dopant spreads its weight over levels that lie well apart.", "split_between": [{"shift_eV": -0.545, "weight_percent": 17}, {"shift_eV": 0.226, "weight_percent": 81}]}, "next_valleys": [{"band": "conduction", "at": "0.25 of the way from K to H", "from_the_edge_when_undoped_eV": 0.256, "change_eV": 0.015}, {"band": "valence", "at": "K", "from_the_edge_when_undoped_eV": 0.19, "change_eV": null}], "impurity_bands_in_the_gap": [{"mean_eV": 0.08, "range_eV": [0.04, 0.23], "filled_percent": 24, "on_the_dopant_percent": 11, "on_its_neighbours_percent": 11, "can_hold_electrons": 2}], "energies_looked_at_eV": [-1.1, 2.9]}, "r²SCAN, a meta-GGA": {"k_mesh": "5×5×5, through Γ", "spin": "It was run without spin.", "outcome": "Each dopant gives 2 free holes to the host's valence band, or 1.3×10²¹ cm⁻³.", "undoped_gap_eV": 1.136, "gap_change_eV": -0.079, "conduction_edge": {"shift_eV": 0.049, "weight_kept_percent": 95, "on_the_dopant_percent": 0.4, "split_between": [{"shift_eV": -0.014, "weight_percent": 37}, {"shift_eV": 0.049, "weight_percent": 29}, {"shift_eV": 0.121, "weight_percent": 29}]}, "valence_edge": {"shift_eV": 0.128, "weight_kept_percent": 86, "on_the_dopant_percent": 3.8, "split_between": [{"shift_eV": -0.561, "weight_percent": 12}, {"shift_eV": 0.128, "weight_percent": 86}]}, "next_valleys": [{"band": "conduction", "at": "0.25 of the way from K to H", "from_the_edge_when_undoped_eV": 0.255, "change_eV": 0.012}, {"band": "valence", "at": "K", "from_the_edge_when_undoped_eV": 0.225, "change_eV": -0.058}], "free_holes": {"undoped_in_a_uniform_background": {"gap_change_eV": 0.013, "fermi_level_below_the_valence_edge_eV": 0.391, "optical_mass_in_electron_masses": 0.865, "unscreened_plasma_energy_eV": 1.46}, "undoped_with_rigid_bands": {"fermi_level_below_the_valence_edge_eV": 0.391, "optical_mass_in_electron_masses": 0.86, "optical_mass_by_axis": {"across c": 0.744, "along c": 1.25}, "unscreened_plasma_energy_eV": 1.47, "states_at_the_fermi_level_per_eV_cm3": 8.7e+21}, "rigid_bands'_change_with_spin_orbit_coupling": {"fermi_level's_depth_eV": -0.048, "optical_mass_percent": 2}}, "notes": ["We couldn't follow the unfolded band at the sampled k-points, where the dopant mixes strongly with it or another band crosses it, so it's given no Fermi level or mass."]}, "TASK, a meta-GGA made for band gaps": {"k_mesh": "5×5×5, through Γ", "spin": "It was run without spin.", "outcome": "The dopant mixes so strongly with the host's valence band that its holes are neither clearly free nor clearly bound, so they are given no number, Fermi level or mass.", "undoped_gap_eV": 1.395, "conduction_edge": {"shift_eV": 0.044, "weight_kept_percent": 95, "on_the_dopant_percent": 0.3, "split_between": [{"shift_eV": -0.021, "weight_percent": 33}, {"shift_eV": 0.076, "weight_percent": 61}]}, "valence_edge": {"note": "It isn't well defined, since the dopant spreads its weight over levels that lie well apart.", "split_between": [{"shift_eV": -0.543, "weight_percent": 14}, {"shift_eV": 0.153, "weight_percent": 84}]}, "next_valleys": [{"band": "conduction", "at": "0.25 of the way from K to H", "from_the_edge_when_undoped_eV": 0.096, "change_eV": 0.023}, {"band": "valence", "at": "K", "from_the_edge_when_undoped_eV": 0.222, "change_eV": null}]}, "LAK, a meta-GGA made for gaps and bonding": {"k_mesh": "5×5×5, through Γ", "spin": "It was run without spin.", "outcome": "Each dopant gives 2 free holes to the host's valence band, or 1.3×10²¹ cm⁻³.", "undoped_gap_eV": 1.201, "gap_change_eV": -0.092, "conduction_edge": {"shift_eV": 0.05, "weight_kept_percent": 95, "on_the_dopant_percent": 0.4, "split_between": [{"shift_eV": -0.011, "weight_percent": 37}, {"shift_eV": 0.051, "weight_percent": 29}, {"shift_eV": 0.124, "weight_percent": 29}]}, "valence_edge": {"shift_eV": 0.142, "weight_kept_percent": 86, "on_the_dopant_percent": 3.8, "split_between": [{"shift_eV": -0.562, "weight_percent": 12}, {"shift_eV": 0.142, "weight_percent": 86}]}, "next_valleys": [{"band": "conduction", "at": "0.25 of the way from K to H", "from_the_edge_when_undoped_eV": 0.262, "change_eV": 0.013}, {"band": "valence", "at": "K", "from_the_edge_when_undoped_eV": 0.222, "change_eV": -0.046}], "free_holes": {"undoped_in_a_uniform_background": {"gap_change_eV": 0.001, "fermi_level_below_the_valence_edge_eV": 0.406, "optical_mass_in_electron_masses": 0.832, "unscreened_plasma_energy_eV": 1.49}, "undoped_with_rigid_bands": {"fermi_level_below_the_valence_edge_eV": 0.399, "optical_mass_in_electron_masses": 0.829, "optical_mass_by_axis": {"across c": 0.724, "along c": 1.17}, "unscreened_plasma_energy_eV": 1.49, "states_at_the_fermi_level_per_eV_cm3": 8.6e+21}}, "notes": ["We couldn't follow the unfolded band at the sampled k-points, where the dopant mixes strongly with it or another band crosses it, so it's given no Fermi level or mass."]}, "agreement": "The methods that give one agree on the number of free carriers. At the undoped lattice the gap narrows in r²SCAN and LAK."}, "run_times": ["PBEsol relaxation of a doped cell in VASP, 6 runs (72 atoms): 295 to 1,124 s each on 16 vCPUs (AMD EPYC).", "r²SCAN+rVV10 relaxation of a doped cell in VASP, 2 runs (72 atoms): 1,106 to 1,933 s each on 32 vCPUs (AMD EPYC, Intel Xeon).", "r²SCAN bands of the doped cell in VASP (72 atoms): 1,044 s on 32 vCPUs (Intel Xeon).", "r²SCAN+rVV10 stress of the doped cell in VASP (72 atoms): 1,672 s on 32 vCPUs (AMD EPYC).", "r²SCAN+rVV10 stress of the undoped cell in VASP (72 atoms): 1,386 s on 32 vCPUs (AMD EPYC).", "r²SCAN bands of the undoped cell in VASP (72 atoms): 955 s on 32 vCPUs (AMD EPYC).", "r²SCAN bands of the undoped cell with carriers in a uniform background in VASP (72 atoms): 963 s on 32 vCPUs (AMD EPYC).", "TASK bands of the doped cell in VASP (72 atoms): 1,480 s on 32 vCPUs (AMD EPYC).", "TASK bands of the undoped cell in VASP (72 atoms): 977 s on 32 vCPUs (Intel Xeon).", "TASK bands of the undoped cell with carriers in a uniform background in VASP (72 atoms): 662 s on 32 vCPUs (AMD EPYC).", "LAK bands of the doped cell in VASP (72 atoms): 1,033 s on 32 vCPUs (AMD EPYC).", "LAK bands of the undoped cell in VASP (72 atoms): 1,037 s on 32 vCPUs (AMD EPYC).", "LAK bands of the undoped cell with carriers in a uniform background in VASP (72 atoms): 946 s on 32 vCPUs (AMD EPYC).", "HSE06 bands of the doped cell in VASP (72 atoms): 7,033 s on 32 vCPUs (AMD EPYC).", "HSE06 bands of the undoped cell in VASP (72 atoms): 8,464 s on 32 vCPUs (Intel Xeon).", "HSE06 bands of the undoped cell with carriers in a uniform background in VASP (72 atoms): 8,115 s on 32 vCPUs (AMD EPYC)."]}